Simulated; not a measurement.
{"formula": "Na2MgSi5O12", "space_group": "P2/c", "property": "electric field gradients and quadrupole couplings", "method": {"name": "r²SCAN", "program": "dft", "known_error": "In our tests on 74 crystals, 83 quadrupole couplings of various elements lay typically 10% from the measured ones, and within 25% four times in five, though small ones can be far off."}, "notes": ["The gradients are for atoms at rest. Vzz is the tensor's principal value of largest size. A coupling is the size of eQVzz/h, for the isotope's tabulated quadrupole moment Q (Stone, IAEA, INDC(NDS)-0833, 2021). A site's number counts its element's sites in the structure's order.", "The remaining notes are on the crystal's structure and ground state.", "The gap in r²SCAN is typically 20 to 30% too narrow, by our tests."], "structure": {"cell": {"a": 5.272, "b": 8.629, "c": 9.236, "beta": 104.62}, "sites": [["Na", "2e", 0, 0.052, 0.25], ["Na", "2f", 0.5, 0.4571, 0.25], ["Mg", "2e", 0, 0.6553, 0.25], ["Si", "2f", 0.5, 0.8469, 0.25], ["Si", "4g", 0.1989, 0.3351, 0.4628], ["Si", "4g", 0.3182, 0.1515, 0.0448], ["O", "4g", 0.0854, 0.2472, 0.0924], ["O", "4g", 0.1929, 0.4942, 0.9018], ["O", "4g", 0.2606, 0.1558, 0.8621], ["O", "4g", 0.3004, 0.307, 0.6439], ["O", "4g", 0.3168, 0.0151, 0.6243], ["O", "4g", 0.3994, 0.2336, 0.3872]], "relaxed_in": "r²SCAN", "starting_structure": "a measured one from the Crystallography Open Database"}, "values": {"sites": {"Na1": {"Vzz_1e21_V_per_m2": 1.25, "asymmetry": 0.11, "Vzz_axis": "at 52° to its shortest bond (to O)", "isotope": "23Na", "quadrupole_coupling_size_MHz": 3.15, "highest_NQR_line_MHz": 1.58}, "Na2": {"Vzz_1e21_V_per_m2": 1.56, "asymmetry": 0.09, "Vzz_axis": "at 59° to its shortest bond (to O)", "isotope": "23Na", "quadrupole_coupling_size_MHz": 3.92, "highest_NQR_line_MHz": 1.96}, "Mg": {"Vzz_1e21_V_per_m2": -0.33, "asymmetry": 0.52, "isotope": "25Mg", "quadrupole_coupling_size_MHz": 1.59, "highest_NQR_line_MHz": 0.455}, "Si1": {"Vzz_1e21_V_per_m2": 0.81, "asymmetry": 0.28}, "Si2": {"Vzz_1e21_V_per_m2": -4.77, "asymmetry": 0.18}, "Si3": {"Vzz_1e21_V_per_m2": -1.94, "asymmetry": 0.76}, "O1": {"Vzz_1e21_V_per_m2": 9.27, "asymmetry": 0.12, "isotope": "17O", "quadrupole_coupling_size_MHz": 5.74, "highest_NQR_line_MHz": 1.72}, "O2": {"Vzz_1e21_V_per_m2": 5.28, "asymmetry": 0.12, "isotope": "17O", "quadrupole_coupling_size_MHz": 3.27, "highest_NQR_line_MHz": 0.977}, "O3": {"Vzz_1e21_V_per_m2": 8.07, "asymmetry": 0.45, "isotope": "17O", "quadrupole_coupling_size_MHz": 5.0, "highest_NQR_line_MHz": 1.45}, "O4": {"Vzz_1e21_V_per_m2": 8.25, "asymmetry": 0.6, "isotope": "17O", "quadrupole_coupling_size_MHz": 5.11, "highest_NQR_line_MHz": 1.44}, "O5": {"Vzz_1e21_V_per_m2": 9.9, "asymmetry": 0.11, "isotope": "17O", "quadrupole_coupling_size_MHz": 6.13, "highest_NQR_line_MHz": 1.83}, "O6": {"Vzz_1e21_V_per_m2": 8.1, "asymmetry": 0.16, "isotope": "17O", "quadrupole_coupling_size_MHz": 5.01, "highest_NQR_line_MHz": 1.5}}}, "ground_state": {"method": "r²SCAN", "program": "dft", "energy_above_hull_meV_per_atom": 13, "magnetic_order": "none"}, "run_times": {"this_property": ["r²SCAN single point with electric field gradients (40 atoms, 112 k-points): 15 s on 16 vCPUs (AMD EPYC)."]}}